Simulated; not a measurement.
{"formula": "Li8TaNb7O24", "space_group": "R3", "property": "spin–orbit splittings at the band edges", "method": {"name": "r²SCAN with spin–orbit coupling", "program": "dft", "known_error": "In our tests on 11 semiconductors with no atom heavier than tellurium, r²SCAN's split-off energies were typically 5% under the measured ones (in Carrier and Wei, arXiv:cond-mat/0403409), while its gaps are usually too narrow, and its spin splittings have had only one test against measurement (Sakano et al., arXiv:1205.3005)."}, "notes": ["The bands, and so the gap, were made self-consistent with spin–orbit coupling, with no atom moved.", "But for a few atoms, the crystal's cell is nearly 4 copies of a smaller one. The smaller cell's bands and phonon branches are folded into this one's zone, so a gap may be direct, or a state or mode lie at Γ, only by that folding.", "Coordinates of k are in the reciprocal axes of the conventional cell.", "The remaining notes are on the crystal's structure and ground state.", "In a wide-gap oxide of Ti, V, Nb, Ta, Mo or W, the gap in r²SCAN is typically 0 to 15% below the measured edge of absorption, by our tests."], "structure": {"cell": {"a": 10.274, "c": 13.874}, "sites": [["Li", "3a", 0, 0, 0], ["Li", "3a", 0, 0, 0.4978], ["Li", "9b", 0.0001, 0.4999, 0.4984], ["Li", "9b", 0.1666, 0.8326, 0.3323], ["Ta", "3a", 0, 0, 0.7836], ["Nb", "3a", 0, 0, 0.2802], ["Nb", "9b", 0.0021, 0.5017, 0.281], ["Nb", "9b", 0.1666, 0.8334, 0.1135], ["O", "9b", 0.0222, 0.1717, 0.2171], ["O", "9b", 0.022, 0.3508, 0.7168], ["O", "9b", 0.0225, 0.6721, 0.2174], ["O", "9b", 0.0237, 0.8515, 0.7173], ["O", "9b", 0.1494, 0.4777, 0.217], ["O", "9b", 0.1497, 0.6719, 0.7173], ["O", "9b", 0.1616, 0.0185, 0.8834], ["O", "9b", 0.1615, 0.1445, 0.3839]], "relaxed_in": "r²SCAN", "starting_structure": "an ordered model of a disordered alloy, made by putting other elements into a structure from the Materials Project or the Crystallography Open Database and relaxing it with the learned potential PET-OMat"}, "values": {"r²SCAN_gap_without_the_coupling_eV": 4.01, "r²SCAN_gap_with_the_coupling_eV": 3.96, "valence_top_at": "near k = (0, 0, 0.5)", "conduction_bottom_at": "near k = (0.23, 0.23, 0)", "valence_spin_splitting_meV": 15, "conduction_spin_splitting_meV": 67}, "ground_state": {"method": "r²SCAN", "program": "dft", "energy_above_hull_meV_per_atom": 0, "magnetic_order": "none"}, "notes_on_the_results": {"notes": ["Without the coupling, neither edge is a threefold level that lies clear of the other bands, so no split-off energy is given.", "Spins at the valence edge: the band's two branches lie 15 meV apart, with their spins along [0 0 1]. The edge is a valley away from the k-points at which time reversal makes them meet, so it has no linear coefficient.", "Spins at the conduction edge: the next level's spin isn't opposed to the edge's. The edge and the nearest level with an opposed spin lie 67 meV apart. The edge is a valley away from the k-points at which time reversal makes them meet, so it has no linear coefficient. Of such points the band comes nearest to the edge at Γ, 64 meV higher, near which its branches part by 2αk, with α of 0.14 eV Å along [0 0 1] and next to nothing across it."]}, "run_times": {"this_property": ["r²SCAN+SOC single point with band energies (40 atoms, 3×3×3 k-mesh, with a search for the band edges over many further k-points): 93 s on 16 vCPUs (Intel Xeon)."]}}